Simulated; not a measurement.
{"material": "amorphous Ge₁₆Se₅₇S₂₇", "nominal_atomic_percent": {"Ge": 16.0, "S": 27.0, "Se": 57.0}, "how_its_cells_were_made": "A learned potential (a NEP) cooled 6 melts of about 100 atoms (starting temperature 1200 K) at 0.7 K/ps, under 0.3 GPa, and another, PET-MAD, annealed them. VASP, in r²SCAN+rVV10 without spin, then relaxed each glass's atoms and volume at 0 K. The melts were cooled under a load, which was chosen to bring six trial glasses near their measured densities. So fast a quench leaves more disorder than a real glass has, and the composition may really crystallise or unmix.", "cell": "Number 3 of 6. One cell's values scatter about the glass's.", "atoms_in_the_cell": {"Ge": 16, "S": 27, "Se": 57}, "structure": {"method": "A learned potential's quench, last relaxed in r²SCAN+rVV10 by our DFT code.", "cubic_cell_side_angstrom": 14.374, "positions_angstrom": {"Ge": [[8.29, 1.47, 3.37], [7.37, 5.97, 0.9], [3.02, 11.88, 6.13], [11.21, 2.36, 11.42], [6.47, 8.02, 3.38], [5.21, 9.77, 5.83], [3.97, 6.57, 1.42], [6.82, 12.93, 12.75], [5.42, 0.14, 0.97], [0.66, 13.97, 4.48], [1.7, 0.02, 1.13], [12.29, 8.91, 8.79], [11.56, 10.48, 1.18], [0.28, 11.62, 0.05], [9.51, 5.16, 12.52], [8.3, 14.36, 6.38]], "S": [[5.5, 4.94, 1.65], [2.25, 3.11, 7.06], [12.29, 12.37, 4.87], [6.97, 9.9, 4.42], [8.64, 3.68, 3.82], [9.01, 12.28, 5.93], [7.05, 7.47, 13.64], [10.96, 0.77, 9.88], [6.85, 0.48, 4.74], [10.02, 1.48, 6.28], [8.32, 7.12, 2.58], [9.09, 8.06, 8.21], [5.72, 9.82, 11.95], [14.23, 11.87, 4.36], [10.45, 7.94, 9.74], [1.9, 12.22, 1.49], [5.45, 1.17, 7.75], [3.46, 4.75, 7.38], [12.44, 5.97, 5.26], [5.28, 6.66, 4.78], [12.5, 13.27, 6.69], [9.44, 3.63, 10.92], [11.21, 7.17, 0.24], [11.96, 9.23, 6.58], [14.22, 4.15, 2.58], [13.27, 9.34, 2.07], [5.26, 0.09, 13.1]], "Se": [[1.8, 4.71, 13.63], [13.45, 7.91, 5.64], [0.04, 0.88, 2.59], [10.39, 0.42, 3.11], [3.06, 9.9, 4.82], [9.63, 11.6, 11.55], [13.4, 3.35, 11.21], [11.69, 6.13, 12.73], [11.16, 1.46, 13.64], [13.1, 0.17, 9.76], [7.97, 9.93, 8.6], [7.11, 11.46, 0.25], [12.97, 2.76, 14.35], [0.3, 7.56, 11.16], [5.43, 12.27, 1.71], [8.89, 4.28, 0.26], [3.34, 13.8, 10.16], [0.33, 6.34, 2.18], [10.39, 9.14, 13.95], [7.3, 0.12, 8.52], [7.61, 4.0, 5.7], [14.2, 7.47, 8.88], [1.53, 13.92, 8.61], [13.65, 0.74, 6.09], [3.57, 1.36, 1.76], [5.18, 11.7, 7.16], [6.22, 11.7, 10.82], [5.0, 8.53, 10.34], [12.18, 4.01, 1.88], [0.77, 3.64, 5.52], [4.35, 1.48, 9.59], [8.87, 13.86, 12.02], [1.55, 9.59, 11.41], [2.8, 5.69, 9.27], [3.0, 13.89, 4.88], [9.94, 11.03, 2.82], [11.99, 11.55, 11.68], [0.16, 9.24, 0.24], [7.4, 1.41, 1.14], [5.57, 7.6, 6.77], [3.05, 9.71, 9.66], [4.3, 4.91, 10.94], [1.07, 12.54, 12.38], [5.02, 8.68, 1.62], [2.39, 6.37, 3.23], [9.31, 13.06, 1.83], [3.29, 3.34, 12.29], [12.7, 11.18, 9.47], [0.87, 0.36, 13.28], [1.29, 11.76, 7.76], [13.9, 2.3, 9.14], [7.63, 6.41, 11.78], [9.52, 11.62, 7.99], [9.23, 3.23, 7.3], [13.12, 4.41, 6.63], [2.92, 6.73, 13.68], [12.5, 12.55, 0.46]]}}, "density": {"method": "The volume that VASP's r²SCAN+rVV10 gave after the learned potential's quench.", "known_error": "It was about 4% under the measured density in 32 chalcogenide glasses and films.", "g_per_cm3": 3.65}, "thermal_conductivity": {"method": "Calculated by the harmonic theory of Allen and Feldman, in r²SCAN+rVV10 without spin, by our plane-wave PAW DFT code. That relaxed the cell's atoms again at its volume, to 0.003 eV/Å, and found its force constants by perturbation theory, at 300 eV and Γ. They were interpolated to 4×4×4 wavevectors, with the long-ranged forces of the Born charges. A mode's diffusivity sums its couplings to the others by the heat flux, and we gave that sum's delta function a Gaussian's standard deviation of 0.45 meV, which is four spacings of the lower half of the modes. The modes have Bose–Einstein statistics, and the structure is frozen at every temperature. Anharmonicity, the long free paths of sound waves, any electrons' heat and a film's interfaces are left out.", "known_error": "It usually reads low, and it failed its check on changes. For about 35 chalcogenide glasses and films at room temperature, it gave a median of about 0.75 of the measured value, and 0.6 to 1.15 for eight in ten. Most bulk selenides read about 0.7, as did Ge₂Sb₂Te₅, the best-measured film, while one laboratory's films and two Te-rich glasses mostly read high. It followed the changes among bulk Ge–Ga–Se glasses, but among like tellurides it did worse than assuming none. Other temperatures are unchecked, and many such glasses soften or crystallise below 600 K.", "at_300_k_w_per_m_k": 0.124, "along_x_y_and_z_at_300_k_w_per_m_k": [0.134, 0.111, 0.128], "by_temperature_w_per_m_k": {"100 K": 0.113, "150 K": 0.119, "200 K": 0.122, "250 K": 0.123, "300 K": 0.124, "400 K": 0.125, "500 K": 0.125, "600 K": 0.126}}, "dielectric_response": {"method": "Perturbation theory in r²SCAN+rVV10 by our DFT code, on one shifted k-point, with the ions' part from the harmonic modes at Γ. One soft mode can dominate that part in a cell.", "known_error": "These weren't checked against measurements, and defect levels in a quenched cell's gap can inflate them. In 99 chalcogenide cells the electronic constant was a median 6% above that of a method in VASP, and the static one 9%.", "electronic_dielectric_constant": 5.89, "static_dielectric_constant": 7.16, "mean_born_charges_e": {"Ge": 2.36, "S": -0.71, "Se": -0.33}}, "run_times": ["r²SCAN+rVV10 relaxation, perturbation theory with a field and Allen–Feldman sums in our DFT code (100 atoms): 931 s on 16 vCPUs (AMD EPYC)."]}